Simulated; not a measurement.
{"formula": "Hf5TaRh4", "space_group": "P4/mmm", "property": "relaxed structure and formation energy", "method": {"name": "r²SCAN", "program": "dft", "known_error": "On alloys and other crystals with few anions or none in our tests, it missed measured formation enthalpies by 0.05 eV per atom and volumes by 1.5% on average. Its competing phases and elements may have used any of our builds. Put on one zero, their energies agreed within 0.13 meV per atom in nine of ten, but about one magnetic run in fifty ended in another state."}, "notes": ["A learned potential took the relaxation's first steps, and DFT finished it. No distortion of lower symmetry was looked for, except any that an order of spins or orbitals brings, so the crystal may be unstable against one.", "The values with spin–orbit coupling rest on a further run, with no atom moved. All the others leave it out.", "The hull is built from a list of measured and predicted phases of these elements, in the same method. Most of those were relaxed by a learned potential and then loosely by DFT, which in a few left the potential's cell as it was.", "In our tests the cohesive energies of 22 transition metals missed by 0.4 eV per atom on average, and a compound carries its elements' errors in proportion.", "The states at the Fermi level are averaged over about 0.1 eV.", "A label such as Hf1 counts that element's sites, in the structure's order.", "The formation energy is relative to hcp Hf, bcc Ta and fcc Rh.", "Our list of phases has no other structure of this formula, so none was compared."], "structure": {"cell": {"a": 3.295, "c": 16.325}, "sites": [["Hf", "1a", 0, 0, 0], ["Hf", "2g", 0, 0, 0.1942], ["Hf", "2g", 0, 0, 0.3901], ["Ta", "1d", 0.5, 0.5, 0.5], ["Rh", "2h", 0.5, 0.5, 0.0962], ["Rh", "2h", 0.5, 0.5, 0.2866]], "relaxed_in": "r²SCAN", "before_relaxation": {"source": "a calculated one from the Alexandria database", "space_group": "P4/mmm", "cell": {"a": 3.301, "c": 16.463}, "sites": [["Hf", "1a", 0, 0, 0], ["Hf", "2g", 0, 0, 0.1947], ["Hf", "2g", 0, 0, 0.3906], ["Ta", "1d", 0.5, 0.5, 0.5], ["Rh", "2h", 0.5, 0.5, 0.0969], ["Rh", "2h", 0.5, 0.5, 0.2875]]}}, "values": {"formation_energy_eV_per_atom": -0.714, "energy_above_hull_meV_per_atom": 46, "cohesive_energy_eV_per_atom": 6.87, "band_gap_eV": 0.0, "states_at_fermi_level_per_eV_per_atom": 0.66, "unenhanced_sommerfeld_coefficient_mJ_per_K2_per_mol_of_atoms": 1.57, "density_g_per_cm3": 13.92, "volume_Å3_per_atom": 17.72, "magnetic_order": "none", "formation_energy_with_spin_orbit_eV_per_atom": -0.721, "band_gap_with_spin_orbit_eV": 0.0, "states_at_fermi_level_with_spin_orbit_per_eV_per_atom": 0.67, "dimensions_of_bonding": 3, "is_polar": false, "nearest_neighbours_Å": {"Hf–Rh": 2.78, "Hf–Ta": 2.94}, "neighbours": {"Hf1": "8 Rh at 2.81 Å and 6 Hf (2 at 3.17 and 4 at 3.29 Å)", "Hf2": "8 Rh (4 at 2.78 and 4 at 2.83 Å) and 6 Hf (1 at 3.17, 1 at 3.20 and 4 at 3.29 Å)", "Hf3": "4 Rh at 2.88 Å, 4 Ta at 2.94 Å and 6 Hf (1 at 3.20, 4 at 3.29 and 1 at 3.59 Å)", "Ta": "8 Hf at 2.94 Å and 4 Ta at 3.29 Å", "Rh1": "8 Hf (4 at 2.81 and 4 at 2.83 Å) and 6 Rh (1 at 3.11, 1 at 3.14 and 4 at 3.29 Å)", "Rh2": "8 Hf (4 at 2.78 and 4 at 2.88 Å) and 5 Rh (1 at 3.11 and 4 at 3.29 Å)"}, "shortest_distances_of_other_pairs_Å": {"Ta–Rh": 3.48}, "lowest_mixture_of_other_formulas": [{"formula": "HfRh", "space_group": "Cmcm", "share_of_atoms": 0.6, "formation_energy_eV_per_atom": -0.946, "structure_is_by_analogy": true}, {"formula": "Hf2Rh", "space_group": "Fd-3m", "share_of_atoms": 0.3, "formation_energy_eV_per_atom": -0.639, "structure_is_from": "the Materials Project"}, {"formula": "Ta", "space_group": "P-42_1m", "share_of_atoms": 0.1, "formation_energy_eV_per_atom": -0.01, "lies_below_the_elements_reference": true, "structure_is_from": "the Materials Project"}], "energy_above_that_mixture_meV_per_atom": 46}, "notes_on_the_results": {"notes": ["No lower state came from starting with parallel or opposed spins."]}, "run_times": {"relaxation_and_ground_state": ["The learned potential PET-MAD, first guess at the structure, which DFT may not use (10 atoms): 14 s on 4 vCPUs (AMD EPYC).", "r²SCAN single point, 6 runs (10 atoms): from 13 s (256 k-points, light settings) to 58 s (484 k-points) on 4 vCPUs (Intel Xeon), summing to 3.1 min.", "r²SCAN single point, 4 runs (20 atoms, 128 k-points, spin-polarised, light settings): 13 to 24 s each on 16 vCPUs, summing to 71 s.", "r²SCAN relaxation (10 atoms, 256 k-points, 4 steps): 10 s on 16 vCPUs (AMD EPYC).", "r²SCAN single point with band energies (10 atoms, 288 k-points, bands at 141 k-points): 12 s on 16 vCPUs (AMD EPYC).", "r²SCAN single point with density of states (10 atoms, 98 k-points, 784-point k-mesh for the density of states): 29 s on 4 vCPUs (Intel Xeon).", "r²SCAN+SOC single point with density of states (10 atoms, 98 k-points, 784-point k-mesh for the density of states): 27 s on 16 vCPUs (AMD EPYC).", "Together these used 47 vCPU-minutes."]}}